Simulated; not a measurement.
{"formula": "GdTaO4", "space_group": "C2/c", "property": "effective masses", "method": {"name": "r²SCAN without spin–orbit coupling or phonons, as the bare bands' conductivity masses, averaged over each edge's carriers at 300 K", "program": "The DFT code and BoltzTraP2 26.3.1", "known_error": "We have no test on magnets, whose masses depend strongly on the functional."}, "notes": ["A carrier's mass is the harmonic mean over directions.", "The distance to the next band is the least at one k-point, among the states within 0.1 eV of the edge.", "The moments are held in their order, which a real crystal may have lost at 300 K. Another order, even of nearly the same energy, can halve or double a heavy mass.", "Coordinates of k are in the reciprocal axes of the conventional cell.", "The remaining notes are on the crystal's structure and ground state.", "In a wide-gap oxide of Ti, V, Nb, Ta, Mo or W, the gap in r²SCAN is typically 0 to 15% below the measured edge of absorption, by our tests.", "r²SCAN can choose the wrong magnetic order, or give one to a crystal that really has none."], "caution": "Some of these results are doubtful; see the notes after them.", "structure": {"cell": {"a": 7.052, "b": 11.092, "c": 5.087, "beta": 130.34}, "sites": [["Gd", "4e", 0, 0.1317, 0.25], ["Ta", "4e", 0, 0.6006, 0.25], ["O", "8f", 0.1547, 0.2917, 0.6607], ["O", "8f", 0.2394, 0.4685, 0.2075]], "relaxed_in": "r²SCAN", "starting_structure": "a calculated one from the Materials Project"}, "values": {"electron_mass_mₑ": 2.0, "electron_masses_by_direction_mₑ": {"at 21° from c": 1.4, "at 21° from the normal to the bc plane": 2.5, "along b": 2.8}, "electron_density_of_states_mass_mₑ": 3.2, "effective_density_of_conduction_states_at_300_K_per_cm3": 1.5e+20, "conduction_bottom_at": "near k = (0.08, 0.02, 0.37)", "distance_to_the_next_conduction_band_of_its_spin_eV": 0.04, "hole_mass_mₑ": 2.3, "hole_masses_by_direction_mₑ": {"at 7° from the normal to the ab plane": 1.2, "at 7° from a": 3.1, "along b": 6.3}, "hole_density_of_states_mass_mₑ": 2.8, "effective_density_of_valence_states_at_300_K_per_cm3": 1.2e+20, "valence_top_at": "Γ", "distance_to_the_next_valence_band_of_its_spin_eV": 0.17}, "ground_state": {"method": "r²SCAN", "program": "dft", "energy_above_hull_meV_per_atom": 0, "magnetic_order": "antiferromagnetic"}, "notes_on_the_results": {"notes": ["HSE06 puts the conduction bottom at zone-boundary point k = (0, 1, 0), so the electrons' masses may differ from these.", "The conduction bottom may be gadolinium's empty 4f level, as it chiefly was in 13 of the 29 crystals with Gd and a gap over 4 eV whose edges we analysed. The electrons' masses then depend strongly on where that level falls, and in one repeat a second code's was nearly three times as heavy."]}, "run_times": {"this_property": ["r²SCAN single point with band energies, 6 runs (12 atoms, 288 k-points, spin-polarised): from 40 s (bands at 320 k-points) to 1.8 min (bands at 285 k-points) on 16 vCPUs (AMD EPYC), summing to 7.7 min.", "BoltzTraP2, band interpolation and Boltzmann transport (12 atoms, 16 bands, 619 irreducible k-points): 17 s on 4 vCPUs (AMD EPYC).", "Together these used 2.1 vCPU-hours."]}}